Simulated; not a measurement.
{"formula": "WMo3Se8", "space_group": "P-6m2", "property": "band gap", "method": {"name": "HSE06, without phonons or spin–orbit coupling, but for the values that name the coupling", "program": "dft", "known_error": "In our tests on 150 semiconductors to which it gave 1 to 4 eV, HSE06 missed the measured gap by 0.3 eV on average, and was up to about 1 eV too narrow in ionic ones."}, "notes": ["HSE06's band edges were sought on its k-mesh, at points where the ground state's bands lie at or near their edges, and where its own levels pointed to a narrower gap. So a place that symmetry doesn't fix is usually taken from those bands, and is only rough.", "The change that spin–orbit coupling makes to the gap is from HSE06 made self-consistent with it.", "In our tests on 16 gaps under 4 eV, HSE06 with the coupling was 0.2 eV narrower than measured on average, and it can be 1 eV narrower in an ionic crystal.", "Coordinates of k are in the reciprocal axes of the conventional cell."], "values": {"band_gap_eV": 1.38, "gap_type": "indirect", "valence_top_at": "Γ", "conduction_bottom_at": "near k = (0.18, 0.18, 0)", "least_direct_gap_eV": 1.69, "least_direct_gap_at": "K", "band_gap_with_spin_orbit_eV": 1.27, "least_direct_gap_with_spin_orbit_eV": 1.37}, "structure": {"cell": {"a": 3.304, "c": 26.215}, "sites": [["W", "1a", 0, 0, 0], ["Mo", "1b", 0, 0, 0.5], ["Mo", "2h", "1/3", "2/3", 0.2502], ["Se", "2g", 0, 0, 0.187], ["Se", "2g", 0, 0, 0.3135], ["Se", "2h", "1/3", "2/3", 0.0635], ["Se", "2h", "1/3", "2/3", 0.4368]], "relaxed_in": "r²SCAN+rVV10", "starting_structure": "an ordered model of a disordered alloy, made by putting other elements into a structure from the Materials Project or the Crystallography Open Database and relaxing it with the learned potential PET-OMat"}, "ground_state": {"method": "r²SCAN+rVV10", "program": "dft", "energy_above_hull_meV_per_atom": 0, "band_gap_eV": 0.98, "band_gap_with_spin_orbit_eV": 0.94, "magnetic_order": "none"}, "run_times": {"this_property": ["HSE06 single point with band energies, 2 runs (12 atoms): 22 s (25 k-points, bands at 2 k-points) and 43 s (64 k-points, bands at 4 k-points) on 16 vCPUs (AMD EPYC).", "HSE06 single point (12 atoms, 64 k-points): 29 s on 16 vCPUs (AMD EPYC).", "HSE06+SOC single point with band energies (12 atoms, 25 k-points, bands at 2 k-points): 64 s on 32 vCPUs (AMD EPYC).", "Together these used 59 vCPU-minutes."]}}